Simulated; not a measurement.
{"formula": "C5H5N5", "space_group": "P2_1/c", "property": "spin–orbit splittings at the band edges", "method": {"name": "r²SCAN with spin–orbit coupling", "program": "dft", "known_error": "In our tests on 11 semiconductors with no atom heavier than tellurium, r²SCAN's split-off energies were typically 5% under the measured ones (in Carrier and Wei, arXiv:cond-mat/0403409), while its gaps are usually too narrow, and its spin splittings have had only one test against measurement (Sakano et al., arXiv:1205.3005)."}, "notes": ["The bands, and so the gap, were made self-consistent with spin–orbit coupling, with no atom moved.", "The crystal has an inversion, which with time reversal keeps every level twofold, so no band's spins are split.", "Coordinates of k are in the reciprocal axes of the conventional cell.", "The remaining notes are on the crystal's structure and ground state.", "In a crystal of molecules, the gap in r²SCAN+rVV10 was typically 35 to 45% narrower than by G₀W₀ in our tests."], "caution": "The crystal's structure or ground state is in some doubt; see the notes after the results.", "structure": {"cell": {"a": 10.32, "b": 7.494, "c": 7.314, "beta": 98.3}, "sites": [["C", "4e", 0.074, 0.0741, 0.3451], ["C", "4e", 0.2469, 0.1933, 0.5065], ["C", "4e", 0.2443, 0.7205, 0.4108], ["C", "4e", 0.3502, 0.6285, 0.3674], ["C", "4e", 0.3951, 0.5954, 0.8259], ["H", "4e", 0.0143, -0.0223, 0.2613], ["H", "4e", 0.1552, 0.6833, 0.462], ["H", "4e", 0.347, 0.2099, 0.5738], ["H", "4e", 0.3658, 0.0138, 0.8735], ["H", "4e", 0.4387, 0.0301, 0.2934], ["N", "4e", 0.042, 0.2332, 0.3966], ["N", "4e", 0.1522, 0.19, -0.0037], ["N", "4e", 0.2016, 0.0424, 0.4137], ["N", "4e", 0.2754, 0.6037, 0.8833], ["N", "4e", 0.443, 0.743, 0.3165]], "relaxed_in": "r²SCAN+rVV10", "starting_structure": "a measured one from the Crystallography Open Database"}, "values": {"r²SCAN_gap_without_the_coupling_eV": 4.22, "r²SCAN_gap_with_the_coupling_eV": 4.22, "valence_top_at": "zone-boundary point k = (0.5, 0, 0)", "conduction_bottom_at": "near k = (0, 0.25, 0)", "valence_spin_splitting_meV": 0, "valence_spin_splitting_coefficient_α_eV_Å": 0, "conduction_spin_splitting_meV": 0, "conduction_spin_splitting_coefficient_α_eV_Å": 0}, "ground_state": {"method": "r²SCAN+rVV10", "program": "dft", "energy_above_hull_meV_per_atom": 347, "magnetic_order": "none"}, "notes_on_the_results": {"notes": ["Without the coupling, neither edge is a threefold level that lies clear of the other bands, so no split-off energy is given.", "The remaining notes are on the crystal's structure and ground state.", "The crystal's relaxation moved far from the starting structure.", "Its volume ends 10% smaller and its cell's c ends 18% shorter than in the measured structure from which it began. The calculation leaves out thermal and zero-point expansion.", "Another structure of this formula, a measured one (COD 7017744) in space group P2_1/c too, made of separate C₅H₅N₅ molecules whose atoms are bonded differently, lies 168 meV per atom below the crystal."]}, "run_times": {"this_property": ["r²SCAN single point, 2 runs (60 atoms): 12 s (72 k-points) and 16 s (24 k-points) on 16 vCPUs.", "r²SCAN single point with band energies, 2 runs (60 atoms, 24 k-points): 27 s (bands at 29 k-points) and 38 s (bands at 57 k-points) on 16 vCPUs (Intel Xeon).", "r²SCAN+SOC single point with band energies (60 atoms, 24 k-points, with a search for the band edges over many further k-points): 42 s on 16 vCPUs (Intel Xeon).", "Together these used 36 vCPU-minutes."]}}